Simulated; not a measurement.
{"material": "amorphous SiO₂/largely crystalline HfO₂ with an oxide layer of 75% Ti and 25% Yb", "family": "dipole layers between amorphous silica and largely crystalline hafnia", "design": {"dopant": "Ti", "codopant": "Yb", "share": 25}, "added_cations_1e14_per_cm2": {"Ti": 5.44, "Yb": 1.81}, "method": "Learned potentials made this structure. NEP89 quenched the two films, and PET-MAD relaxed them, and then, with every mass set to 25 u, melted the middle of the stack at 5000 K, held it at 3200 K for 4.5 ps, cooled it to 1400 K in 9 ps and then to 100 K, and relaxed it. r²SCAN in VASP at 420 eV (PAW, Γ point, dipole correction) then relaxed it for up to 12 steps, towards 0.12 eV/Å. Atoms tagged 0 stayed where the potentials put them, and those tagged 2 moved as one body. A threshold shift is the vacuum step of a blank, which is the same stack with a layer of HfO₂, less this stack's. The learned potential is poor for open 4f shells, so it melted Lu in place of Yb, and only the DFT relaxation tells the two apart. There Yb is trivalent, with its 4f electrons held in the core, so their levels are left out of the gap. Our DFT code has no PAW file of Eu, Gd or Yb with 4f in the core, so VASP calculated these cells. The undoped ones are our DFT code's.", "check_against_measurements": "This method missed its check: for six elements, differences between mean shifts were 0.32 V off, where 0.25 was allowed and predicting no change gives 0.44. That supports a large change's direction, and not its size. The other quantities are unchecked. Measured with Ti alone, in other stacks: about +0.25 V for 1 nm of its oxide (Maeng et al., Applied Physics Letters 96, 082905, 2010). No measured shift was compared for Yb.", "limits": "There is no silicon channel, gate metal or fixed charge, and the layer was put at the interface by hand. The potentials have no explicit long-range electrostatics. PET-MAD's energies favour large dipoles more than r²SCAN's do, so it probably exaggerates differences between layers. The slab's free faces can set its gap. The melt's height is fixed by an assumed volume for each oxide, which the added thickness mostly repeats.", "note": "This is one small glass. Its step scatters from glass to glass by 0.6 to 1.2 V, depending on the layer, so only the mean of many is a prediction. A state's shares are of its weight inside VASP's PAW spheres, and another division would give other shares.", "zero_of_the_shifts": "The blank only adds HfO₂ to HfO₂, which should shift nothing, yet its vacuum step lies 0.26 ± 0.05 V from that of the stack with no layer, for an unknown cause. So the zero of these shifts is unsure by about that much, and those from the blank were mostly more negative than the measured ones. This layer's mean shift is negative from the blank and positive from the stack with no layer, so the calculation doesn't show which way it moves a threshold.", "threshold_shift_of_all_cells_V": {"mean": -0.087, "standard_error": 0.07, "cells": 126, "mean_from_the_stack_with_no_layer": 0.182}, "r2SCAN": {"vacuum_step_hafnia_less_silica_eV": -0.707, "slab_gap_eV": 3.187, "highest_filled_state_shares": {"O": 0.94, "Si": 0.0, "Hf": 0.05, "Yb": 0.01, "Ti": 0.0}, "lowest_empty_state_shares": {"O": 0.08, "Si": 0.0, "Hf": 0.02, "Yb": 0.0, "Ti": 0.89}, "threshold_shift_V": -0.813, "largest_force_left_eV_per_angstrom": 0.196, "dopants": {"Ti": {"effective_coordination_number": 4.36, "oxygen_bond_angstrom": 1.876, "share_of_its_oxygens_on_Si": 0.29, "share_of_its_oxygens_on_Hf": 0.58}, "Yb": {"effective_coordination_number": 5.9, "oxygen_bond_angstrom": 2.264, "share_of_its_oxygens_on_Si": 0.09, "share_of_its_oxygens_on_Hf": 0.82}}, "Si_O_Si_bridges": 43, "oxygens_on_one_Si": 9, "O_O_bonds": 0}, "structure_from_the_learned_potentials": {"cell_angstrom": [10.5, 10.5, 29.0], "elements": "O Si O Si O O O Si O O Si Si O O Si Si O Si O Si O O O O O O Si O O Si Si O Si O O O O O O O O O Si O Si Si Si Si O O O O O O O O Si Si O O O O Si Si O O Si O O O O Si O O Hf O Hf O O O O O O O Hf Hf O Hf O O O O O O O O O O O Hf O Hf O O O Hf Hf O Hf O Hf O O O O Hf O O O O O Hf Hf Hf O Hf O Hf O O O O O Hf Hf O Hf Hf Hf O Hf O Hf O O O O Yb Ti Yb O Ti O O O O O O O Ti O O O Ti Ti Ti O", "tags": "10011010111001110001011000111001110010000001100101111000100010110011111012112111111111122212211122222221211122212221212122211111222121122221112211111111111111111111111", "positions_angstrom": [[8.493, 9.703, 13.137], [8.084, 5.656, 6.563], [2.458, 1.23, 7.759], [0.531, 1.873, 12.042], [4.246, 6.181, 9.893], [4.621, 7.228, 5.468], [2.384, 2.888, 9.81], [8.967, 0.831, 7.147], [0.921, 6.214, 13.112], [4.881, 8.459, 10.785], [2.751, 3.346, 11.289], [7.81, 8.662, 6.765], [7.625, 8.585, 8.398], [8.284, 6.626, 10.528], [2.077, 6.326, 11.984], [5.488, 9.862, 10.327], [8.011, 5.58, 8.192], [2.859, 3.557, 5.73], [8.404, 7.239, 6.236], [7.588, 5.64, 11.629], [5.014, 1.647, 7.206], [8.49, 5.685, 12.99], [10.327, 3.386, 11.843], [6.356, 9.006, 6.133], [0.539, 3.223, 7.928], [4.599, 8.04, 7.931], [5.266, 2.023, 11.091], [7.595, 4.039, 11.257], [6.088, 6.231, 11.833], [5.016, 5.669, 5.882], [3.93, 6.607, 8.358], [8.614, 1.392, 11.55], [1.24, 7.4, 9.193], [2.212, 4.824, 11.457], [9.648, 1.973, 6.199], [4.716, 5.544, 7.46], [0.653, 0.834, 10.745], [10.43, 6.488, 8.915], [6.643, 5.344, 5.798], [5.637, 10.237, 8.721], [2.336, 6.854, 8.116], [2.965, 3.714, 7.342], [6.07, 1.26, 8.353], [6.295, 2.048, 12.334], [4.741, 6.923, 11.249], [10.417, 3.417, 6.409], [4.815, 8.59, 6.402], [8.372, 10.247, 11.626], [9.85, 0.458, 8.442], [9.444, 9.498, 10.659], [6.929, 9.952, 11.022], [2.086, 2.305, 12.302], [1.642, 7.262, 10.749], [3.967, 4.629, 5.135], [7.546, 1.38, 7.706], [0.984, 8.976, 9.007], [7.916, 9.982, 14.646], [3.644, 0.997, 6.617], [3.87, 9.921, 6.187], [9.304, 4.615, 6.178], [4.341, 3.29, 11.421], [1.226, 3.705, 5.426], [8.71, 6.844, 8.995], [7.789, 2.674, 12.17], [8.76, 9.914, 6.36], [3.258, 1.998, 5.37], [0.054, 10.208, 9.688], [3.582, 6.813, 12.407], [6.005, 2.225, 9.653], [8.256, 3.081, 13.665], [0.011, 1.386, 13.498], [2.073, 2.758, 8.294], [10.225, 9.955, 18.148], [3.271, 9.04, 22.043], [7.459, 4.27, 15.181], [8.506, 7.671, 20.197], [1.519, 7.926, 22.329], [3.389, 7.685, 18.302], [8.621, 3.174, 16.39], [10.156, 4.844, 18.078], [8.552, 5.089, 19.98], [7.161, 7.345, 18.002], [4.908, 2.427, 20.161], [1.862, 4.789, 16.617], [3.137, 1.132, 19.776], [3.485, 6.292, 19.78], [5.138, 7.544, 20.187], [10.269, 0.013, 23.431], [8.518, 4.11, 23.857], [5.017, 4.11, 23.865], [10.393, 4.198, 14.684], [8.521, 1.304, 23.806], [1.521, 9.364, 23.855], [1.449, 7.629, 20.09], [6.668, 2.372, 18.365], [10.105, 7.424, 18.133], [10.268, 9.04, 22.042], [8.518, 9.362, 23.857], [5.018, 6.553, 23.808], [3.27, 5.26, 23.433], [10.266, 1.263, 21.847], [3.271, 0.009, 23.434], [1.516, 6.554, 23.8], [8.494, 2.353, 20.192], [1.515, 1.306, 23.804], [10.3, 0.927, 19.72], [10.297, 6.174, 19.74], [0.993, 1.719, 16.062], [6.769, 0.011, 23.434], [3.271, 3.79, 22.043], [8.517, 2.675, 22.331], [8.491, 10.375, 19.964], [6.765, 3.791, 22.044], [3.271, 1.263, 21.851], [5.019, 9.361, 23.861], [8.494, 3.525, 18.502], [6.764, 6.514, 21.852], [1.611, 10.345, 19.739], [6.766, 9.042, 22.041], [1.65, 5.135, 19.672], [10.268, 6.512, 21.847], [8.518, 7.926, 22.331], [6.767, 5.259, 23.435], [1.376, 8.652, 18.227], [1.55, 2.439, 20.213], [8.516, 8.906, 18.549], [2.719, 9.997, 17.302], [4.803, 9.349, 17.768], [1.522, 4.112, 23.857], [3.27, 6.513, 21.85], [5.022, 1.304, 23.81], [5.18, 5.008, 20.213], [8.52, 6.551, 23.801], [1.441, 3.701, 18.251], [6.839, 6.276, 19.755], [10.27, 3.788, 22.042], [5.019, 7.923, 22.332], [1.52, 2.674, 22.33], [10.27, 5.26, 23.43], [3.923, 4.966, 18.121], [6.664, 0.91, 19.699], [4.749, 10.404, 19.601], [5.018, 2.673, 22.334], [6.767, 1.265, 21.85], [8.411, 5.96, 15.906], [7.841, 8.611, 15.514], [4.828, 0.623, 16.767], [3.477, 6.386, 16.482], [5.263, 3.808, 18.801], [0.086, 5.979, 16.277], [4.568, 0.558, 10.989], [5.313, 1.357, 15.171], [1.601, 7.503, 16.467], [10.298, 2.377, 18.36], [5.116, 7.979, 16.341], [2.988, 2.241, 17.975], [5.932, 2.991, 15.45], [6.775, 9.925, 18.181], [5.926, 5.705, 15.433], [10.17, 4.776, 13.065], [3.505, 1.442, 14.806], [6.433, 0.102, 14.471], [8.881, 0.554, 15.417], [2.719, 1.139, 16.408], [6.892, 7.111, 16.149], [9.927, 2.019, 15.143], [6.739, 4.789, 18.24]]}, "structure_after_r2SCAN": {"cell_angstrom": [10.5, 10.5, 29.0], "elements": "O Si O Si O O O Si O O Si Si O O Si Si O Si O Si O O O O O O Si O O Si Si O Si O O O O O O O O O Si O Si Si Si Si O O O O O O O O Si Si O O O O Si Si O O Si O O O O Si O O Hf O Hf O O O O O O O Hf Hf O Hf O O O O O O O O O O O Hf O Hf O O O Hf Hf O Hf O Hf O O O O Hf O O O O O Hf Hf Hf O Hf O Hf O O O O O Hf Hf O Hf Hf Hf O Hf O Hf O O O O Yb Ti Yb O Ti O O O O O O O Ti O O O Ti Ti Ti O", "tags": "10011010111001110001011000111001110010000001100101111000100010110011111012112111111111122212211122222221211122212221212122211111222121122221112211111111111111111111111", "positions_angstrom": [[8.844, 9.595, 13.019], [8.084, 5.656, 6.563], [2.458, 1.23, 7.759], [0.639, 1.811, 11.903], [4.252, 6.156, 9.892], [4.621, 7.228, 5.468], [2.383, 3.084, 9.792], [8.967, 0.831, 7.147], [1.016, 6.379, 13.23], [4.904, 8.43, 10.76], [2.78, 3.378, 11.308], [7.81, 8.662, 6.765], [7.625, 8.585, 8.398], [8.285, 6.646, 10.486], [2.146, 6.397, 12.077], [5.529, 9.842, 10.34], [8.011, 5.58, 8.192], [2.859, 3.557, 5.73], [8.404, 7.239, 6.236], [7.672, 5.583, 11.555], [5.014, 1.647, 7.206], [8.722, 5.58, 12.799], [10.416, 3.278, 11.602], [6.356, 9.006, 6.133], [0.539, 3.223, 7.928], [4.599, 8.04, 7.931], [5.269, 2.024, 11.108], [7.61, 3.99, 11.151], [6.168, 6.186, 11.803], [5.016, 5.669, 5.882], [3.93, 6.607, 8.358], [8.598, 1.326, 11.436], [1.244, 7.396, 9.2], [2.113, 4.783, 11.762], [9.648, 1.973, 6.199], [4.716, 5.544, 7.46], [0.757, 0.774, 10.633], [10.43, 6.488, 8.915], [6.643, 5.344, 5.798], [5.637, 10.237, 8.721], [2.336, 6.854, 8.116], [2.965, 3.714, 7.342], [6.07, 1.26, 8.353], [6.323, 2.049, 12.338], [4.826, 6.892, 11.23], [10.417, 3.417, 6.409], [4.815, 8.59, 6.402], [8.439, 10.181, 11.576], [9.85, 0.458, 8.442], [9.448, 9.446, 10.541], [6.95, 9.854, 11.088], [2.192, 2.21, 12.212], [1.697, 7.182, 10.742], [3.967, 4.629, 5.135], [7.546, 1.38, 7.706], [0.984, 8.976, 9.007], [8.431, 9.935, 14.565], [3.644, 0.997, 6.617], [3.87, 9.921, 6.187], [9.304, 4.615, 6.178], [4.372, 3.334, 11.404], [1.226, 3.705, 5.426], [8.709, 6.871, 8.967], [7.84, 2.634, 12.069], [8.76, 9.914, 6.36], [3.258, 1.998, 5.37], [0.07, 10.186, 9.638], [3.688, 6.782, 12.42], [5.996, 2.214, 9.659], [8.352, 3.035, 13.531], [0.097, 1.275, 13.303], [2.073, 2.758, 8.294], [10.784, 9.799, 17.692], [3.842, 8.858, 21.544], [7.761, 4.203, 15.075], [9.071, 7.519, 19.681], [2.09, 7.744, 21.83], [3.96, 7.55, 17.829], [9.112, 3.078, 16.067], [10.695, 4.718, 17.611], [9.103, 4.939, 19.53], [7.59, 7.214, 17.603], [5.449, 2.278, 19.655], [2.368, 4.72, 16.122], [3.68, 1.026, 19.306], [4.056, 6.127, 19.281], [5.698, 7.359, 19.722], [10.84, -0.169, 22.932], [9.089, 3.929, 23.359], [5.588, 3.928, 23.366], [10.767, 4.008, 14.317], [9.092, 1.123, 23.308], [2.092, 9.183, 23.356], [1.985, 7.478, 19.595], [7.286, 2.216, 17.976], [10.64, 7.286, 17.624], [10.839, 8.859, 21.543], [9.088, 9.181, 23.358], [5.589, 6.371, 23.309], [3.841, 5.078, 22.935], [10.837, 1.081, 21.348], [3.842, -0.172, 22.935], [2.087, 6.373, 23.301], [9.116, 2.175, 19.756], [2.086, 1.124, 23.305], [10.857, 0.764, 19.237], [10.845, 6.053, 19.243], [1.54, 1.691, 15.672], [7.34, -0.171, 22.935], [3.842, 3.609, 21.544], [9.088, 2.493, 21.833], [9.036, 10.223, 19.43], [7.336, 3.61, 21.545], [3.842, 1.082, 21.353], [5.59, 9.18, 23.362], [9.082, 3.383, 18.137], [7.334, 6.332, 21.353], [2.185, 10.215, 19.234], [7.337, 8.86, 21.543], [2.214, 5.01, 19.155], [10.839, 6.331, 21.348], [9.088, 7.744, 21.832], [7.338, 5.078, 22.937], [1.915, 8.51, 17.752], [2.098, 2.295, 19.737], [9.04, 8.777, 18.007], [3.236, 9.849, 16.818], [5.292, 9.233, 17.344], [2.092, 3.931, 23.358], [3.841, 6.332, 21.351], [5.593, 1.122, 23.311], [5.762, 4.82, 19.671], [9.091, 6.37, 23.302], [1.973, 3.6, 17.742], [7.392, 6.092, 19.293], [10.841, 3.607, 21.543], [5.59, 7.742, 21.834], [2.091, 2.493, 21.831], [10.841, 5.079, 22.932], [4.474, 4.857, 17.622], [7.201, 0.718, 19.238], [5.263, 10.256, 19.153], [5.589, 2.492, 21.835], [7.338, 1.084, 21.351], [8.841, 5.878, 15.523], [8.479, 8.581, 15.465], [5.29, 0.567, 16.414], [4.041, 6.259, 15.99], [5.831, 3.62, 18.236], [0.605, 5.937, 15.771], [4.605, 0.542, 11.006], [5.786, 1.371, 14.863], [2.159, 7.406, 16.007], [10.852, 2.232, 17.889], [5.642, 7.992, 15.822], [3.513, 2.154, 17.516], [6.208, 3.004, 15.503], [7.262, 9.778, 17.733], [6.277, 5.658, 15.123], [10.454, 4.729, 12.786], [4.014, 1.358, 14.379], [6.968, 0.076, 14.353], [9.383, 0.459, 15.377], [3.233, 1.018, 15.991], [7.347, 7.062, 15.784], [10.35, 1.963, 15.015], [7.336, 4.624, 17.683]]}, "run_times": ["melt and quench of 2 cells with the learned potential PET-MAD, 64 runs (167 atoms): 2,597 to 5,814 s each on 4 vCPUs (AMD EPYC, Intel Xeon).", "r²SCAN relaxation in VASP, 128 runs (167 atoms): 1,083 to 16,173 s each on 16 vCPUs (AMD EPYC, Intel Xeon).", "HSE06 single point in VASP, 4 runs (167 atoms): 1,856 to 2,210 s each on 16 vCPUs (AMD EPYC, Intel Xeon)."]}